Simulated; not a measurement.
{"formula": "CoRuF5", "space_group": "C2/c", "property": "Mössbauer parameters", "of": {"nucleus": "99Ru"}, "method": {"name": "r²SCAN", "program": "dft", "known_error": "In our tests its isomer shifts missed 11 measured ones by 0.06 mm/s on average, of a range of 1.9."}, "notes": ["The parameters are for atoms at rest. Velocities are for the γ ray of 89.4 keV. They are calculated without the U, on the structure and in the magnetic order that r²SCAN+U gave. The coupling is eQVzz, for the excited level's tabulated quadrupole moment Q of +231 mb (Stone, IAEA, INDC(NDS)-0833, 2021).", "The hyperfine field rests on the calculated magnetic order, leaves out its orbital and dipolar parts, which can be as large, and isn't given as a value. In our tests on two oxides, with parallel spins, it was 0.9 and 2.9 times the measured one.", "The isomer shift is against Ru metal, from the density at the nucleus by a straight line that is fitted to the measured shifts of 11 sites. Four of those are complex ions, which we calculated in salts of our own choice. We haven't compared this nucleus's calculated couplings with measured ones.", "The gradients are those of the magnetic state, whose order, uneven filling of the orbitals or slight distortion can give a site a gradient or an asymmetry that the structure's symmetry forbids.", "The gradient at Ru depends on how its open d shell is filled, which spin–orbit coupling, left out here, can change. In our tests on four salts of Fe with nearly degenerate d orbitals, the splittings were mostly 1.6 to 3 times too large.", "The remaining notes are on the crystal's structure and ground state.", "r²SCAN+U can choose the wrong magnetic order, or give one to a crystal that really has none."], "caution": "The crystal's structure or ground state is in some doubt; see the notes after the results.", "values": {"sites": {"Ru": {"isomer_shift_mm_per_s": -0.79, "quadrupole_coupling_mm_per_s": -1.45, "Vzz_1e21_V_per_m2": -18.7, "asymmetry": 0.33, "contact_hyperfine_field_T": null}}}, "structure": {"cell": {"a": 8.572, "b": 6.304, "c": 7.428, "beta": 114.78}, "sites": [["Co", "4e", 0, 0.4719, 0.25], ["Ru", "4a", 0, 0, 0], ["F", "4e", 0, 0.1315, 0.25], ["F", "8f", 0.0295, 0.3055, 0.961], ["F", "8f", 0.2513, 0.4557, 0.3577]], "relaxed_in": "r²SCAN+U (U = 2.3 eV on Co)", "starting_structure": "a calculated one from the Alexandria database"}, "ground_state": {"method": "r²SCAN+U", "program": "dft", "energy_above_hull_meV_per_atom": 75, "magnetic_order": "antiferromagnetic", "kind_of_order_is_decided_in_this_method": false}, "notes_on_the_results": {"notes": ["At Ru the calculation gives a contact hyperfine field of size 20.2 to 23.4 T.", "By Löwdin's projections, Ru's d orbitals hold 6.21 electrons, and dxy + dx²−y² − (dxz + dyz)/2 − dz² is −0.73, with z along the axis of Vzz. These counts move charge from anions to cations, so they compare only between sites with like neighbours, and to about 0.03 electron. A positive imbalance makes Vzz more positive, but uneven p orbitals, which aren't counted, often outweigh it.", "The remaining notes are on the crystal's structure and ground state.", "The magnetic order is undecided, since the lowest states are too close to rank with confidence.", "The gap depends on the order: in r²SCAN+U and on the same k-points, another state, with a net moment of 4.0 μB per formula unit, has a gap that is 0.14 eV narrower.", "The electrons with a U may settle in several states, and this is the lowest that a search found in this cell.", "The crystal has moments on Ru, which has no U, and in our tests on such compounds the gap in r²SCAN+U was typically a third of HSE06's.", "The ground state leaves out spin–orbit coupling, which is strong on Ru, and can change or remove the moments, and with them the order and any gap."]}, "run_times": {"this_property": ["r²SCAN single point, 3 runs (28 atoms, spin-polarised): from 37 s (30 k-points) to 1.8 min (120 k-points) on 16 vCPUs (AMD EPYC), summing to 4.2 min.", "r²SCAN single point with electric field gradients (28 atoms, 120 k-points, spin-polarised): 99 s on 16 vCPUs (AMD EPYC).", "Together these used 93 vCPU-minutes."]}}